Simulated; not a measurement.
{"formula": "NiTcF6", "space_group": "R-3", "property": "band gap", "method": {"name": "HSE06, without phonons or spin–orbit coupling", "program": "dft", "known_error": "In our tests on 44 magnetic insulators of 3d metals, HSE06 missed the measured gap, mostly an edge of absorption, by 0.7 eV on average, and was usually too wide."}, "notes": ["The least direct gap is taken within one spin.", "Excitations within a partly filled d shell can absorb light far below this gap.", "An atomic sphere holds only a third to three quarters of a 4d or 5d ion's spin.", "Coordinates of k are in the reciprocal axes of the conventional cell.", "The remaining notes are on the crystal's structure and ground state.", "r²SCAN+U can choose the wrong magnetic order, or give one to a crystal that really has none."], "values": {"band_gap_eV": 4.23, "gap_type": "between opposite spins", "valence_top_at": "zone-boundary point k = (0, 0.5, 1)", "conduction_bottom_at": "zone-boundary point k = (0, 0.5, 1)", "least_direct_gap_eV": 4.89, "least_direct_gap_at": "zone-boundary point k = (0, 0.5, 1)", "sizes_of_the_largest_moments_within_atomic_spheres_μB": {"Ni": 1.76, "Tc": 1.76}}, "structure": {"cell": {"a": 5.055, "c": 13.726}, "sites": [["Ni", "3a", 0, 0, 0], ["Tc", "3b", 0, 0, 0.5], ["F", "18f", 0.0054, 0.3708, 0.2488]], "relaxed_in": "r²SCAN+U (U = 2.4 eV on Ni)", "starting_structure": "a calculated one from the Open Quantum Materials Database"}, "ground_state": {"method": "r²SCAN+U", "program": "dft", "energy_above_hull_meV_per_atom": 0, "band_gap_eV": 2.65, "magnetic_order": "ferrimagnetic"}, "notes_on_the_results": {"notes": ["The valence top is in the majority spin, and the conduction bottom in the other."]}, "run_times": {"this_property": ["HSE06 single point (8 atoms, 4×4×4 k-mesh, spin-polarised): 13 s on 16 vCPUs (Intel Xeon)."]}}